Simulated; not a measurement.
{"formula": "RbAgB2Br8", "space_group": "R-3", "property": "orbital make-up of the electronic states", "method": {"name": "r²SCAN+rVV10, with Löwdin's projections of the states", "program": "our DFT code", "known_error": "In our tests on 61 crystals, our DFT code and VASP agreed within 0.05 eV on a centre and 1 point on a share nine times in ten, but another choice of orbitals often changes a share by 10 to 60% of itself, and typically moves a centre by 0.1 eV, or by 0.3 for an early metal's d and 0.7 for a metal's p."}, "notes": ["Our DFT code projects the states on free atoms' orbitals, made orthogonal by Löwdin's method, and our own script averages over energy, so counts and shares are approximate.", "A shell's centre is the mean energy of the middle 80% of its filled states, over all its element's atoms, and its marks are the means around their 10% and 90% points. Its count includes its share of the bonds, so a formally empty shell has one too.", "Energies are from the valence-band top, and states are counted down to −12 eV, or −17 for Rb 4p, B 2p and Br 4p. A shell may have gaps between its marks, so its centre is a mean and needn't be a level. Weight in a distant band can pull a mark far out, and the centre too.", "The shares of the highest filled and the lowest empty state are means over any states that are degenerate with them. Those within 0.3 eV can differ, since a flatter band nearby can outweigh that state.", "These states are calculated without spin–orbit coupling, which would split Br 4p and Rb 4p.", "The remaining notes are on the crystal's structure and ground state.", "r²SCAN+rVV10 puts Cu's and Ag's filled d levels too high, so such a compound's gap is typically 1 to 2 eV too narrow, and can close."], "caution": "Some of these results are doubtful; see the notes after them.", "structure": {"cell": {"a": 6.373, "c": 27.741}, "sites": [["Rb", "3a", 0, 0, 0], ["Ag", "3b", 0, 0, 0.5], ["B", "6c", 0, 0, 0.2518], ["Br", "6c", 0, 0, 0.3244], ["Br", "18f", 0.0181, 0.3103, 0.772]], "relaxed_in": "r²SCAN+rVV10", "starting_structure": "a calculated one from the Alexandria database"}, "values": {"filled_shells": {"Rb 4p": {"electrons_per_atom": 6.0, "centre_eV": -9.61, "lower_mark_eV": -9.6, "upper_mark_eV": -9.6}, "Ag 4d": {"electrons_per_atom": 9.9, "centre_eV": -2.02, "lower_mark_eV": -3.0, "upper_mark_eV": -0.5}, "B 2p": {"electrons_per_atom": 2.2, "centre_eV": null, "lower_mark_eV": null, "upper_mark_eV": -3.3}, "Br 4p": {"electrons_per_atom": 5.2, "centre_eV": -2.14, "lower_mark_eV": -5.0, "upper_mark_eV": -0.5}}, "shares_within_0.3_eV_of_the_valence_band_top_percent": {"Br 4p": 72, "Ag 4d": 27, "the rest": 1}, "shares_within_0.3_eV_of_the_conduction_band_bottom_percent": {"Br 4p": 17, "B 2p": 7, "the rest": 76}, "shares_of_the_highest_filled_state_percent": {"Br 4p": 71, "Ag 4d": 28, "the rest": 1}, "shares_of_the_lowest_empty_state_percent": {"Br 4p": 13, "B 2p": 1, "the rest": 86}}, "ground_state": {"method": "r²SCAN+rVV10", "program": "our DFT code", "energy_above_hull_meV_per_atom": 7, "magnetic_order": "none"}, "notes_on_the_results": {"notes": ["Part of B 2p lies far down, among the s bands, which pull its lower mark down to −14.5 eV, and can pull its centre too, which comes out at −6.80 eV, so neither is given as a value.", "The highest energy at which Rb 4p holds most of the states is −9.54 eV, and the next band begins 2.35 eV above that.", "The rest of the states lies in shells that aren't named, such as most elements' outer s, or in no orbital, as between the atoms. At the conduction-band bottom it is so large that the named shells are a poor description. Most metals' empty p shells aren't projected on, so their neighbours' counts and shares take in part of that weight."]}, "run_times": {"this_property": ["Our DFT code, r²SCAN+rVV10 single point with density of states (12 atoms, 5×5×5 k-mesh, 10×10×10 k-mesh for the density of states): 28 s on 16 vCPUs (Intel Xeon)."]}}